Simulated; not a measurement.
{"material": "amorphous Hf₀.₉Be₀.₁O₁.₉ on monolayer MoSe₂", "family": "amorphous insulators on monolayer channels", "design": {"channel": "MoSe2", "host": "Hf", "guest": "Be", "share": 0.1, "nitrogen": 0}, "what": "one cell of amorphous Hf₀.₉Be₀.₁O₁.₉", "formula": "Be4Hf32O68", "method": "Quenched from the melt with the learned potential PET-MAD, which also gave the vibrations, and relaxed with its cell in r²SCAN (our DFT code). The gap with vibrations is from one snapshot, so its difference from the gap at rest is noisy. A gap is at Γ. It passes over one filled level for every 20 anions, and up to as many empty ones that are spread over fewer than ten atoms. The optical permittivity is from r²SCAN in VASP.", "check_against_measurements": {"summary": "This method failed its check, against 20 barriers for holes by photoemission on MoS₂ and WS₂ of one or more layers. A change of insulator was 1.31 eV off (root mean square), where 0.5 was allowed and predicting no change gives 1.28. The values were 1.0 eV off, and the worst, one each of TiO₂ and ZnO, 2.5 eV. Three changes of channel on silica were 0.95 eV off, against 0.57. Six conduction edges by internal photoemission were from 0.4 eV too low to 1.4 eV too high. These figures are from before hydrogen was tethered to the anions in the melt. The channel's gap, which the barrier for electrons subtracts, is unchecked, as are the density, the permittivity and the bonds.", "properties": {}}, "caveats": ["By our own rule, a cell is partly crystallised if its cations' strongest Bragg peak is over half a perfect crystal's. Glassy ones have 0.15 to 0.4 of it, and some lie between.", "The hybrid's gaps of these glasses can miss those of real films by about 2 eV either way. Silica's is 9.9 eV against a measured 8.9 (Afanas'ev and Stesmans, 2000)."], "quench_ps": 14.1, "partly_crystallised": false, "density_g_cm3": 8.371, "optical_permittivity_zz": 3.863, "gap_ev": {"r2scan": 4.577, "hse06": 5.681, "dielectric_dependent_pbe0": 6.528, "dielectric_dependent_pbe0_with_vibrations": 6.344}, "cations": {"Be": {"anions_around": 3.75, "median_bond_angstrom": 1.607}, "Hf": {"anions_around": 6.156, "median_bond_angstrom": 2.095}}, "largest_force_left_ev_angstrom": 0.059, "structure_from_learned_potential": {"lattice_angstrom": [[11.079, 0.0, 0.0], [0.0, 11.079, 0.0], [0.0, 0.0, 11.079]], "sites_fractional": [["Hf", 0.3348, 0.0946, 0.0239], ["O", 0.406, 0.1168, 0.5482], ["O", 0.0713, 0.3975, 0.2578], ["Hf", 0.0527, 0.1037, 0.9283], ["O", 0.8646, 0.5403, 0.1366], ["O", 0.6223, 0.2201, 0.491], ["O", 0.5795, 0.0288, 0.348], ["Hf", 0.6305, 0.8624, 0.4415], ["O", 0.0449, 0.9137, 0.3934], ["O", 0.74, 0.4602, 0.3272], ["O", 0.4451, 0.8621, 0.4506], ["O", 0.9284, 0.9769, 0.008], ["O", 0.5565, 0.8131, 0.2583], ["O", 0.1355, 0.1816, 0.3314], ["Hf", 0.0037, 0.4279, 0.0841], ["Be", 0.8274, 0.6517, 0.0494], ["Hf", 0.2826, 0.5939, 0.0542], ["O", 0.146, 0.498, 0.9643], ["Hf", 0.337, 0.9431, 0.5758], ["Hf", 0.2172, 0.4805, 0.3294], ["O", 0.948, 0.1794, 0.8006], ["Hf", 0.2347, 0.3417, 0.8964], ["Hf", 0.8896, 0.9667, 0.4941], ["O", 0.022, 0.8418, 0.1801], ["O", 0.4569, 0.6733, 0.0434], ["O", 0.4104, 0.9225, 0.0906], ["O", 0.2265, 0.1517, 0.8767], ["Hf", 0.1292, 0.012, 0.2647], ["O", 0.6968, 0.1281, 0.7878], ["O", 0.6091, 0.7893, 0.623], ["O", 0.7899, 0.7534, 0.1611], ["O", 0.848, 0.5987, 0.7047], ["Hf", 0.4239, 0.3133, 0.1945], ["Hf", 0.4269, 0.9558, 0.2844], ["O", 0.5775, 0.2434, 0.2532], ["Hf", 0.9639, 0.2495, 0.326], ["O", 0.1852, 0.4754, 0.5205], ["O", 0.5714, 0.4197, 0.1099], ["Hf", 0.7409, 0.3538, 0.4879], ["Be", 0.6334, 0.1599, 0.3594], ["O", 0.8956, 0.4267, 0.9155], ["Be", 0.2903, 0.8511, 0.1053], ["Hf", 0.7748, 0.2988, 0.847], ["Hf", 0.0484, 0.8257, 0.9997], ["Hf", 0.5747, 0.1236, 0.6391], ["O", 0.4142, 0.5647, 0.6045], ["Hf", 0.7205, 0.3309, 0.1827], ["O", 0.2525, 0.8577, 0.2409], ["O", 0.7117, 0.9924, 0.5478], ["Hf", 0.1238, 0.75, 0.3379], ["Hf", 0.2706, 0.1934, 0.4594], ["Hf", 0.4732, 0.4424, 0.7216], ["Hf", 0.6493, 0.059, 0.947], ["O", 0.3358, 0.3322, 0.3597], ["O", 0.3858, 0.4836, 0.913], ["O", 0.2913, 0.3873, 0.7282], ["O", 0.1562, 0.6118, 0.1923], ["O", 0.0603, 0.4058, 0.7238], ["O", 0.1567, 0.2536, 0.5815], ["O", 0.9772, 0.6493, 0.3693], ["O", 0.2649, 0.6416, 0.3936], ["O", 0.2764, 0.0172, 0.3958], ["O", 0.8035, 0.3159, 0.6637], ["O", 0.3364, 0.2821, 0.0368], ["O", 0.1805, 0.0037, 0.6358], ["O", 0.6911, 0.6515, 0.0013], ["O", 0.3415, 0.4801, 0.1866], ["Hf", 0.691, 0.6266, 0.6296], ["O", 0.5071, 0.2726, 0.7012], ["O", 0.8979, 0.2996, 0.1571], ["O", 0.3703, 0.1268, 0.2041], ["O", 0.3321, 0.7912, 0.702], ["O", 0.7752, 0.2237, 0.3341], ["O", 0.1863, 0.7948, 0.5237], ["O", 0.4885, 0.112, 0.942], ["O", 0.2242, 0.7667, 0.0146], ["O", 0.6912, 0.9659, 0.1026], ["O", 0.0919, 0.9251, 0.8538], ["O", 0.9527, 0.0756, 0.2432], ["O", 0.4808, 0.9728, 0.6992], ["O", 0.9465, 0.683, 0.9536], ["O", 0.5639, 0.6219, 0.7827], ["Hf", 0.8538, 0.9363, 0.1806], ["Hf", 0.9852, 0.5551, 0.8038], ["O", 0.0791, 0.2762, 0.9972], ["O", 0.1155, 0.6619, 0.7222], ["O", 0.9471, 0.1333, 0.5021], ["O", 0.1657, 0.0183, 0.0747], ["Hf", 0.9779, 0.2572, 0.6334], ["O", 0.6304, 0.4671, 0.5827], ["Hf", 0.8184, 0.6295, 0.3035], ["Hf", 0.5622, 0.5319, 0.9673], ["Hf", 0.2561, 0.6332, 0.5828], ["Be", 0.1816, 0.3877, 0.634], ["O", 0.927, 0.3578, 0.4738], ["O", 0.7986, 0.8916, 0.3522], ["O", 0.9353, 0.8677, 0.6315], ["O", 0.6327, 0.4104, 0.85], ["Hf", 0.5993, 0.7963, 0.0843], ["O", 0.7236, 0.2218, 0.0116], ["O", 0.7176, 0.6845, 0.4511], ["Hf", 0.1004, 0.8527, 0.685], ["Hf", 0.5025, 0.8028, 0.7657], ["O", 0.5901, 0.8756, 0.9102]]}, "structure_after_r2scan": {"lattice_angstrom": [[11.065, -0.049, 0.119], [-0.049, 11.222, -0.01], [0.119, -0.01, 10.922]], "sites_fractional": [["Hf", 0.3374, 0.0951, 0.0226], ["O", 0.4024, 0.1177, 0.5522], ["O", 0.0753, 0.3945, 0.254], ["Hf", 0.0559, 0.1016, 0.9254], ["O", 0.8696, 0.5416, 0.1356], ["O", 0.623, 0.2185, 0.4979], ["O", 0.5787, 0.0309, 0.3472], ["Hf", 0.6276, 0.8629, 0.4416], ["O", 0.0424, 0.9121, 0.3962], ["O", 0.7418, 0.4586, 0.3292], ["O", 0.4426, 0.8646, 0.4509], ["O", 0.933, 0.9749, 0.007], ["O", 0.556, 0.816, 0.2566], ["O", 0.1353, 0.179, 0.3316], ["Hf", 0.0046, 0.4257, 0.0815], ["Be", 0.8312, 0.6511, 0.0496], ["Hf", 0.2839, 0.5948, 0.0537], ["O", 0.1503, 0.4946, 0.9663], ["Hf", 0.3348, 0.9449, 0.5782], ["Hf", 0.2168, 0.4813, 0.3299], ["O", 0.9504, 0.1791, 0.8013], ["Hf", 0.2382, 0.3387, 0.8978], ["Hf", 0.8844, 0.9703, 0.4967], ["O", 0.0228, 0.841, 0.1793], ["O", 0.4594, 0.6737, 0.0435], ["O", 0.4096, 0.9245, 0.0878], ["O", 0.2305, 0.1508, 0.8744], ["Hf", 0.1286, 0.0102, 0.2672], ["O", 0.6987, 0.1292, 0.7866], ["O", 0.607, 0.7894, 0.6234], ["O", 0.7921, 0.7518, 0.1619], ["O", 0.8443, 0.5984, 0.699], ["Hf", 0.4248, 0.315, 0.1945], ["Hf", 0.4279, 0.958, 0.2824], ["O", 0.5741, 0.2481, 0.263], ["Hf", 0.9646, 0.2469, 0.3233], ["O", 0.1859, 0.4788, 0.5214], ["O", 0.5741, 0.4183, 0.1111], ["Hf", 0.7409, 0.3523, 0.4905], ["Be", 0.6323, 0.1605, 0.3634], ["O", 0.895, 0.4257, 0.9151], ["Be", 0.2902, 0.8527, 0.1036], ["Hf", 0.7728, 0.2997, 0.8494], ["Hf", 0.0517, 0.8237, 0.9969], ["Hf", 0.568, 0.1252, 0.6462], ["O", 0.4166, 0.5682, 0.605], ["Hf", 0.7193, 0.3282, 0.1847], ["O", 0.2512, 0.8585, 0.241], ["O", 0.7058, 0.9926, 0.5497], ["Hf", 0.1242, 0.7491, 0.3387], ["Hf", 0.2704, 0.1922, 0.4582], ["Hf", 0.4724, 0.4443, 0.7221], ["Hf", 0.6524, 0.0557, 0.9462], ["O", 0.3329, 0.3334, 0.3609], ["O", 0.3894, 0.4836, 0.9121], ["O", 0.2886, 0.3913, 0.7272], ["O", 0.1584, 0.6132, 0.1942], ["O", 0.0555, 0.41, 0.7181], ["O", 0.1577, 0.2569, 0.5814], ["O", 0.9755, 0.6495, 0.3715], ["O", 0.2666, 0.6425, 0.3919], ["O", 0.2773, 0.0179, 0.3954], ["O", 0.8038, 0.3171, 0.6658], ["O", 0.342, 0.2802, 0.0344], ["O", 0.1743, 0.0026, 0.6329], ["O", 0.6959, 0.6486, 0.0012], ["O", 0.3416, 0.479, 0.1834], ["Hf", 0.6865, 0.6275, 0.6279], ["O", 0.5029, 0.274, 0.7097], ["O", 0.8975, 0.2997, 0.1562], ["O", 0.3748, 0.1287, 0.2034], ["O", 0.3302, 0.7904, 0.7005], ["O", 0.7741, 0.2226, 0.335], ["O", 0.1854, 0.7946, 0.522], ["O", 0.492, 0.1067, 0.9368], ["O", 0.2269, 0.7668, 0.0132], ["O", 0.6951, 0.9625, 0.1016], ["O", 0.0949, 0.9235, 0.8509], ["O", 0.9522, 0.0733, 0.2446], ["O", 0.4764, 0.9713, 0.7036], ["O", 0.9486, 0.6829, 0.951], ["O", 0.5639, 0.6232, 0.7845], ["Hf", 0.8558, 0.9337, 0.1808], ["Hf", 0.98, 0.5562, 0.798], ["O", 0.0809, 0.2741, 0.9949], ["O", 0.1109, 0.6649, 0.7208], ["O", 0.9455, 0.134, 0.5033], ["O", 0.1681, 0.0181, 0.0744], ["Hf", 0.9781, 0.2588, 0.6333], ["O", 0.6303, 0.4666, 0.585], ["Hf", 0.8189, 0.626, 0.3033], ["Hf", 0.5647, 0.5322, 0.9686], ["Hf", 0.2586, 0.6359, 0.5821], ["Be", 0.1799, 0.3906, 0.6338], ["O", 0.9278, 0.3555, 0.4711], ["O", 0.7974, 0.8935, 0.3541], ["O", 0.9268, 0.8713, 0.6351], ["O", 0.6347, 0.4118, 0.8506], ["Hf", 0.6045, 0.7943, 0.0823], ["O", 0.7212, 0.2187, 0.0148], ["O", 0.7122, 0.685, 0.4476], ["Hf", 0.0928, 0.8522, 0.68], ["Hf", 0.4993, 0.8029, 0.767], ["O", 0.5948, 0.8741, 0.9082]]}, "run_times": ["r²SCAN and HSE06 on the channel in our DFT code, 2 runs (3 to 12 atoms): 10 to 58 s each on 16 vCPUs (AMD EPYC).", "melt, quench and vibrations of the glass with PET-MAD, 6 runs (104 atoms): 2,281 to 2,843 s each on 4 vCPUs (AMD EPYC).", "r²SCAN relaxation of the glass in our DFT code, 6 runs (104 atoms): 133 to 531 s each on 16 vCPUs (AMD EPYC).", "levels of the glass in our DFT code, once with HSE06 and twice with dielectric-dependent PBE0, 6 runs (104 atoms): 481 to 760 s each on 16 vCPUs (AMD EPYC).", "melt and quench of the film with PET-MAD, 16 runs (131 atoms): 1,726 to 3,492 s each on 4 vCPUs (AMD EPYC).", "relaxation of the sheet on the film with PET-MAD and D3, 16 runs (167 atoms): 483 to 1,497 s each on 4 vCPUs (AMD EPYC).", "r²SCAN+rVV10 relaxation of the stack in our DFT code, 16 runs (167 atoms): 100 to 223 s each on 16 vCPUs (AMD EPYC, Intel Xeon)."]}